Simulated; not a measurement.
{"formula": "BaSm2O4", "space_group": "Pnma", "property": "lattice thermal conductivity", "of": {"temperature_K": 600}, "method": {"name": "the phonons' Boltzmann equation with three-phonon, four-phonon and isotope scattering, and wave-like tunnelling between branches, on forces from r²SCAN", "program": "Our DFT code, phono3py 4.13 and FourPhonon 1.3, with our own scripts for the force constants", "known_error": "In our test of r²SCAN near 300 K on 7 crystals with such strongly damped phonons, it was typically a factor of 1.4 from the measured value, and mostly too low."}, "notes": ["The crystal is taken as perfectly ordered, and any mixing of its elements on one kind of site, as in a solid solution, would usually lower the conductivity, and greatly if their masses differ widely.", "The conductivity is a mean over directions, for the perfect lattice as it is at 0 K, whether or not that survives to this temperature.", "The force constants were fitted to the forces in 50 randomly displaced supercells, with Born charges found by perturbation theory in our DFT code with r²SCAN.", "The strongest bonds set the cubic forces' share, which says little of a loosely held atom.", "The carriers' medians are weighted by the heat that each mode carries, and that of the free path needn't be the product of the other two. These medians follow whichever modes still carry the heat, so more scattering can raise them.", "The carriers' speed along a direction is only its part that way, and the figures that name no direction are of the mean.", "Branches are counted from the lowest at each wavevector.", "The phonons' mesh has 195 wavevectors, and a listed mode's share of the heat is that of all its equivalent wavevectors together. The modes nearest Γ also stand for the longer waves that the mesh misses, so their shares, and those of the lowest frequencies, depend on the mesh.", "Tunnelling between branches is in the conductivity, and is left out of the shares of the heat and of the medians.", "The 4f levels of Sm, which scatter phonons and hold heat in a real crystal, are left out.", "An element's sites are numbered in the order in which the structure lists them.", "Wavevectors q are in the reciprocal axes of the conventional cell.", "Our tests of these vibrations against measurement had no crystal with a partly filled 4f shell in the core.", "The remaining notes are on the crystal's structure and ground state.", "Sm is calculated as trivalent, with its 4f electrons held in the core, so their moment and levels are left out. Its PAW file is pslibrary's, regenerated with an added f projector that was set by agreement with VASP.", "Sm's empty 4f level may really lie below the conduction band, and narrow the gap.", "The gap in r²SCAN is usually too narrow, unless a real 4f level lies inside it."], "caution": "Some of these results are doubtful; see the notes after them.", "values": {"conductivity_W_per_m_K": 2.1, "conductivity_by_axis_W_per_m_K": {"a": 1.7, "b": 3.2, "c": 1.5}, "isotopically_pure_conductivity_W_per_m_K": 2.1, "conductivity_in_100_nm_grains_W_per_m_K": 1.8, "conductivity_by_axis_within_one_100_nm_grain_W_per_m_K": {"a": 1.4, "b": 2.8, "c": 1.3}, "frequency_below_which_heat_is_carried_in_100_nm_grains_cm-1": {"50%": 63, "90%": 143}, "percent_of_heat_by_the_lowest_three_branches_in_100_nm_grains": 43, "lattice_thermal_diffusivity_mm2_per_s": 0.88, "isochoric_heat_capacity_MJ_per_m3_K": 2.41, "heat_carriers": {"median_free_path_nm": 11, "median_speed_km_per_s": 2.4, "median_lifetime_ps": 4.3, "percent_of_heat_capacity_that_carries_half_the_heat": 0.95}, "heat_carriers_along_the_best_direction": {"median_speed_km_per_s": 1.9, "median_lifetime_ps": 2.4, "percent_of_heat_capacity_that_carries_half_the_heat": 1.6}, "heat_carriers_along_the_worst_direction": {"median_speed_km_per_s": 1.9, "median_lifetime_ps": 8.3, "percent_of_heat_capacity_that_carries_half_the_heat": 0.2}, "frequency_below_which_heat_is_carried_cm-1": {"50%": 53, "90%": 133}, "percent_of_heat_by_frequency_cm-1": {"0 to 20": 5, "20 to 40": 26, "40 to 60": 25, "60 to 80": 10, "80 to 100": 10, "100 to 120": 8, "120 to 140": 6, "140 to 160": 2, "160 to 180": 1, "180 to 200": 1, "over 200": 4}, "percent_of_heat_by_branch": {"1": 17, "2": 22, "3": 13, "4": 4, "5": 3, "6": 3, "7 to 84": 39}, "modes_that_carry_the_most_heat": [{"branch": 3, "at": "q = (0, 1/13, 0)", "equivalent_wavevectors": 2, "frequency_cm-1": 41, "speed_km_per_s": 5.5, "lifetime_ps": 16, "percent_of_heat": 5.0}, {"branch": 2, "at": "q = (1/5, 1/13, 1/3)", "equivalent_wavevectors": 8, "frequency_cm-1": 38, "speed_km_per_s": 2.8, "lifetime_ps": 12, "percent_of_heat": 3.2}, {"branch": 3, "at": "q = (1/5, 1/13, 0)", "equivalent_wavevectors": 4, "frequency_cm-1": 48, "speed_km_per_s": 5.0, "lifetime_ps": 7.7, "percent_of_heat": 3.2}, {"branch": 2, "at": "q = (0, 1/13, 1/3)", "equivalent_wavevectors": 4, "frequency_cm-1": 33, "speed_km_per_s": 2.7, "lifetime_ps": 18, "percent_of_heat": 2.6}, {"branch": 2, "at": "q = (1/5, 1/13, 0)", "equivalent_wavevectors": 4, "frequency_cm-1": 28, "speed_km_per_s": 2.9, "lifetime_ps": 16, "percent_of_heat": 2.3}, {"branch": 2, "at": "q = (1/5, 0, 0)", "equivalent_wavevectors": 2, "frequency_cm-1": 17, "speed_km_per_s": 2.7, "lifetime_ps": 37, "percent_of_heat": 2.1}, {"branch": 1, "at": "q = (0, 0, 1/3)", "equivalent_wavevectors": 2, "frequency_cm-1": 24, "speed_km_per_s": 2.6, "lifetime_ps": 22, "percent_of_heat": 2.1}, {"branch": 3, "at": "q = (1/5, 0, 0)", "equivalent_wavevectors": 2, "frequency_cm-1": 29, "speed_km_per_s": 4.6, "lifetime_ps": 12, "percent_of_heat": 2.1}], "heat_capacity_weighted_anharmonic_linewidth_percent_of_frequency": 6.6, "cubic_forces_at_classical_thermal_displacements_percent_of_harmonic": 23, "four_phonon_percent_of_heat_carrying_phonons_scattering": 13, "tunnelling_percent_of_conductivity": 26}, "structure": {"cell": {"a": 10.553, "b": 3.554, "c": 12.365}, "sites": [["Ba", "4c", 0.2483, 0.25, 0.1479], ["Sm", "4c", 0.0779, 0.25, 0.3888], ["Sm", "4c", 0.0765, 0.25, 0.8888], ["O", "4c", 0.0709, 0.25, 0.5759], ["O", "4c", 0.2888, 0.25, 0.8333], ["O", "4c", 0.3795, 0.25, 0.5184], ["O", "4c", 0.484, 0.25, 0.2827]], "relaxed_in": "r²SCAN", "starting_structure": "a calculated one from the Materials Project"}, "ground_state": {"method": "r²SCAN", "program": "our DFT code", "energy_above_hull_meV_per_atom": 0, "magnetic_order_without_4f_moments": "none"}, "notes_on_the_results": {"notes": ["The conductivity would be 12% higher without four-phonon scattering, and unchanged in the relaxation-time approximation.", "Our own correction for the longest sound waves, which phono3py's mesh samples poorly, gives 11% of the conductivity.", "The grains' walls are taken to scatter every phonon. The conductivity in grains includes 0.54 W/(m K) of tunnelling, which was calculated again with the walls' scattering added to the modes' widths. The values by axis within one grain include tunnelling.", "Tunnelling isn't calculated again for the mean values without four-phonon scattering and with one isotope of each element, but is held at 0.54 W/(m K).", "By the fitted force constants, the lowest optical mode at Γ is 49 cm⁻¹, moving the atoms mostly along b, with 48% of its kinetic energy on Sm (47% on Sm1) and 46% on Ba; and the lowest mode of the waves that double the cell, at q = (0, 0, 1/2), is 34 cm⁻¹, moving the atoms mostly along b, with 55% of its kinetic energy on Sm (32% on Sm1 and 23% on Sm2) and 35% on Ba. Under 40 cm⁻¹ the fit can be off by tens of cm⁻¹, and can hide a weak instability. A mode can be low because its atoms are heavy, so these shares needn't show which atom is held most loosely.", "At 600 K its phonons are strongly damped. Heat then also shifts their frequencies, which is left out, and can change the value by a third or more.", "A separate calculation of its harmonic spectrum, by frozen waves, found no imaginary mode at its own wavevectors.", "The remaining notes are on the crystal's structure and ground state.", "Learned potentials relaxed some other structures of this formula and put them higher, and DFT didn't calculate them, so one may still be lower."]}, "run_times": {"this_property": ["Drawing of randomly displaced supercells: 2 s on 4 vCPUs (Intel Xeon).", "Our DFT code, r²SCAN single point, 54 runs: from 10 s (84 atoms, 4 k-points) to 38 s (140 atoms, 4 k-points) on 16 vCPUs (AMD EPYC), summing to 16 min.", "Our DFT code, r²SCAN DFPT permittivity and Born charges with their ground state (28 atoms, 24 k-points, 24-point k-mesh for the field's response in a reduced basis): 4.5 min on 16 vCPUs (AMD EPYC).", "phono3py and FourPhonon, phonon Boltzmann transport with three-phonon scattering and randomly sampled four-phonon processes, after a fit of force constants to given forces (28 atoms, 195 three-phonon q-points): 7.2 min on 16 vCPUs (AMD EPYC).", "Together these used 7.4 vCPU-hours."]}}